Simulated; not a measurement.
{"material": "PdSb on 4H-SiC(0001)", "family": "contacts to silicon carbide", "design": {"semiconductor": "4H-SiC", "face": "(0001)", "contact": "PdSb"}, "name": "PdSb on 4H-SiC(0001)", "semiconductor": "4H-SiC", "semiconductor_face": "(0001)", "contact": "PdSb", "contact_structure": "relaxed from COD 1538673", "contact_space_group": "P6_3/mmc", "spin": "none, so any magnetic order is left out", "terminating_element": null, "segregated_element": null, "method": "Periodic cells of alternating semiconductor and contact, each with two interfaces and its own orientation of the contact, which takes the strain. The learned potential PET-MAD chose each cell's endings and arrangement. Our DFT code then relaxed all but the semiconductor's middle in r²SCAN (PAW, 480 eV). A barrier joins r²SCAN's Fermi level to the bulk's HSE06 band edges through the electrostatic potential in that middle, with spin–orbit coupling in the valence edge. It is the named face's, and the interface energy is the mean of that face's and the opposite one's. The interface energy is against the bulk semiconductor and the strained contact, whose strain energy is the learned potential's, at the chemical potentials given, which are in the middle of any range that is left free, and against the pure element for any added atoms. That with no reservoir has each cell at the potentials that favour it least, of those that the two crystals allow. A relaxation has settled once its forces are under 0.12 eV/Å and the next step promises under 0.03 eV, or once they are under 0.35 eV/Å and two steps have gained under 0.03 eV.", "check_against_measurements": {"summary": "This method failed its comparison with measurements on such contacts. Against 8 published barriers of cleanly laid or reacted contacts on bare 6H-SiC, it was 0.39 eV off (root mean square), and 0.18 eV too high on average. Seven more, on oxygen-covered 3C-SiC, were 0.71 eV too low. Over all 15, the difference between two contacts was 0.51 eV off, which is worse than the 0.41 eV of predicting none, and had the right sign in only 12 of 23 pairs that differ by 0.2 eV or more. Most compounds, and interface energies, are unchecked. The calculated gaps are 0.11 to 0.14 eV under the measured ones in Hara's thesis (Kyoto University). So these values are this method's, and aren't known to be a real contact's.", "properties": {}}, "notes": ["with one cell, the barrier is that of the arrangement found, and another search could give a different one", "on this polar face the barrier is rough, as the potential's slope in the semiconductor's middle is followed in a straight line to the face", "every interface is clean and at 0 K; the search lets the outer 3 to 4 Å of each crystal mix, which for a reactive metal can take up most or all of the contact, as that may be only 11 Å thick", "the search is short and can miss the lowest arrangement, and the barriers have no image lowering or band bending", "the k-mesh is shifted to leave out the zone's centre, so states at a band's very edge aren't sampled; a negative barrier means that the Fermi level lies in the band, and its size is rough", "VASP supplied the band edges' small steps from the k-mesh to the true extrema, and the spin–orbit shift", "the search could add or remove outer atoms, so the element that meets the contact needn't be the one that usually ends this face"], "electron_barrier_eV": 1.45, "hole_barrier_eV": 1.68, "hse06_band_gap_eV": 3.14, "interface_energy_J_per_m2": 1.39, "interface_energy_with_no_reservoir_J_per_m2": 1.92, "values_are": "means over the cells", "cells_without_a_result": 0, "barrier_standard_error_eV": 0.27, "barrier_standard_error_is": "from the 0.27 eV by which such a contact's cells usually scatter", "chemical_potentials_against_the_elements_eV": {"Si": -0.36, "C": -0.36, "Pd": -0.44, "Sb": -0.44}, "cells": [{"contact_face": "(0001)", "contact_strains_percent": [-1.0, -1.0], "area_angstrom2": 57.4, "formula": "C63Pd19Sb16Si70", "electron_barrier_eV": 1.45, "hole_barrier_eV": 1.68, "interface_energy_J_per_m2": 1.39, "rough_electron_barrier_at_the_opposite_face_eV": 1.22, "k_mesh": [4, 4, 1], "largest_force_eV_per_angstrom": 0.09, "relaxation_settled": true, "thickest_mixed_layer_angstrom": 0.0, "contact_atoms": 35, "contact_atoms_over_3.6_angstrom_from_the_semiconductors": 20, "structure_from_the_learned_potential": {"lattice_angstrom": [[-1.538, 7.991, 0.0], [-6.152, -5.327, 0.0], [2.533, 3.324, 37.203]], "species": ["Pd", "Pd", "Pd", "Pd", "Sb", "Sb", "Sb", "Sb", "Pd", "Pd", "Pd", "Pd", "Si", "Si", "Si", "Si", "Si", "Si", "Si", "C", "C", "C", "C", "C", "C", "C", "Si", "Si", "Si", "Si", "Si", "Si", "Si", "C", "C", "C", "C", "C", "C", "C", "Si", "Si", "Si", "Si", "Si", "Si", "Si", "C", "C", "C", "C", "C", "C", "C", "Si", "Si", "Si", "Si", "Si", "Si", "Si", "C", "C", "C", "C", "C", "C", "C", "Si", "Si", "Si", "Si", "Si", "Si", "Si", "C", "C", "C", "C", "C", "C", "C", "Si", "Si", "Si", "Si", "Si", "Si", "Si", "C", "C", "C", "C", "C", "C", "C", "Si", "Si", "Si", "Si", "Si", "Si", "Si", "C", "C", "C", "C", "C", "C", "C", "Si", "Si", "Si", "Si", "Si", "Si", "Si", "C", "C", "C", "C", "C", "C", "C", "Si", "Si", "Si", "Si", "Si", "Si", "Si", "C", "C", "C", "C", "C", "C", "C", "Si", "Si", "Si", "Si", "Si", "Si", "Si", "Sb", "Pd", "Sb", "Pd", "Pd", "Sb", "Sb", "Pd", "Pd", "Pd", "Pd", "Sb", "Sb", "Sb", "Sb", "Pd", "Pd", "Pd", "Pd", "Sb", "Sb", "Sb", "Sb"], "cartesian_positions_angstrom": [[-1.543, 4.438, -16.778], [-3.727, -2.36, -16.605], [-4.754, 1.722, -16.649], [-0.705, 0.556, -16.625], [-5.395, -0.647, -15.403], [-2.891, 6.284, -15.389], [-2.458, 2.317, -15.406], [-6.134, 3.513, -15.166], [-1.533, 4.431, -13.761], [-1.312, 0.606, -13.672], [-4.501, 1.225, -13.68], [-3.421, -1.841, -13.674], [-1.017, 2.602, -12.338], [-6.37, 0.473, -12.337], [-3.379, 4.898, -12.338], [-3.084, -0.0, -12.3], [-4.788, -2.961, -12.149], [-7.344, 2.657, -12.149], [-4.786, 2.961, -12.15], [-6.159, 0.036, -10.463], [-1.503, 2.646, -10.463], [-3.107, 5.299, -10.464], [-3.079, -0.002, -10.442], [-7.681, 2.671, -10.307], [-4.627, 2.666, -10.308], [-4.613, -2.679, -10.307], [-1.539, 4.437, -9.842], [-1.539, -0.913, -9.809], [-4.635, -0.879, -9.805], [-3.058, 1.785, -9.806], [-6.151, 1.772, -9.699], [-4.614, 4.44, -9.699], [-6.156, -3.555, -9.698], [-1.54, 4.437, -7.927], [-1.549, -0.901, -7.906], [-4.619, -0.876, -7.903], [-3.062, 1.771, -7.904], [-6.154, 1.769, -7.836], [-4.61, 4.441, -7.837], [-6.158, -3.551, -7.836], [-1.548, 6.205, -7.249], [-6.155, -1.766, -7.249], [-3.065, 3.546, -7.248], [-1.541, 0.876, -7.242], [-4.606, 0.889, -7.242], [-3.083, -1.771, -7.242], [-6.152, 3.55, -7.214], [-1.54, 0.882, -5.352], [-3.069, 3.548, -5.355], [-6.152, -1.77, -5.356], [-1.543, 6.21, -5.355], [-3.079, -1.772, -5.352], [-4.608, 0.888, -5.352], [-6.152, 3.551, -5.336], [-6.154, -3.55, -4.725], [-1.538, 4.439, -4.722], [-4.614, -0.886, -4.722], [-6.152, 1.772, -4.725], [-1.54, -0.89, -4.722], [-3.073, 1.774, -4.722], [-4.611, 4.439, -4.725], [-6.152, -3.552, -2.836], [-1.538, 4.44, -2.836], [-4.614, -0.888, -2.836], [-6.152, 1.776, -2.836], [-1.538, -0.888, -2.836], [-3.076, 1.776, -2.836], [-4.614, 4.44, -2.836], [-4.614, -2.664, -2.205], [-6.152, 0.0, -2.205], [-3.076, 0.0, -2.205], [-4.614, 2.664, -2.205], [0.0, 0.0, -2.205], [-1.538, 2.664, -2.205], [-3.076, 5.327, -2.205], [-4.614, -2.664, -0.312], [-6.152, 0.0, -0.312], [-3.076, 0.0, -0.312], [-4.614, 2.664, -0.312], [0.0, 0.0, -0.312], [-1.538, 2.664, -0.312], [-3.076, 5.327, -0.312], [-6.152, -3.552, 0.312], [-1.538, 4.44, 0.312], [-4.614, -0.888, 0.312], [-6.152, 1.776, 0.312], [-1.538, -0.888, 0.312], [-3.076, 1.776, 0.312], [-4.614, 4.44, 0.312], [-6.152, -3.552, 2.199], [-1.538, 4.44, 2.199], [-4.614, -0.888, 2.199], [-6.152, 1.776, 2.199], [-1.538, -0.888, 2.199], [-3.076, 1.776, 2.199], [-4.614, 4.44, 2.199], [-1.538, 0.888, 2.83], [-3.076, 3.552, 2.83], [-6.152, -1.776, 2.83], [-1.538, 6.215, 2.83], [-3.076, -1.776, 2.83], [-4.614, 0.888, 2.83], [-6.152, 3.552, 2.83], [-1.538, 0.89, 4.729], [-3.076, 3.554, 4.728], [-6.151, -1.775, 4.728], [-1.537, 6.216, 4.729], [-3.075, -1.776, 4.729], [-4.614, 0.891, 4.729], [-6.151, 3.555, 4.729], [-6.151, -3.551, 5.348], [-1.539, 4.439, 5.347], [-4.612, -0.886, 5.344], [-6.152, 1.78, 5.347], [-1.537, -0.887, 5.347], [-3.076, 1.78, 5.347], [-4.613, 4.44, 5.351], [-4.608, -0.885, 7.238], [-1.537, -0.889, 7.239], [-3.077, 1.782, 7.241], [-6.148, -3.553, 7.241], [-1.54, 4.434, 7.243], [-6.156, 1.784, 7.245], [-4.61, 4.439, 7.253], [-6.154, 0.003, 7.837], [-3.065, 0.01, 7.862], [-4.615, -2.662, 7.86], [-1.532, 2.652, 7.873], [-3.071, 5.333, 7.87], [-4.614, 2.66, 7.874], [-0.012, 0.005, 7.877], [-6.158, 0.003, 9.734], [-3.062, 0.026, 9.748], [-1.518, 2.638, 9.773], [-0.031, 0.005, 9.781], [-4.606, -2.65, 9.773], [-3.063, 5.328, 9.79], [-4.631, 2.656, 9.806], [-4.601, -0.856, 10.314], [-1.516, 4.415, 10.347], [-6.199, 1.766, 10.36], [-4.61, 4.446, 10.363], [-3.066, 1.787, 10.467], [-6.119, -3.559, 10.477], [-1.571, -0.882, 10.481], [-4.408, -0.257, 12.803], [-3.09, 1.981, 12.84], [-1.169, 3.792, 12.853], [-5.697, -3.561, 12.86], [-1.841, -0.951, 12.878], [-6.899, 1.821, 12.928], [-4.43, 4.477, 12.988], [-2.052, 5.346, 14.771], [-5.138, 2.541, 14.811], [-4.211, -1.881, 14.834], [-1.354, 1.056, 14.889], [-5.239, -3.849, 16.274], [-2.075, -1.071, 16.284], [-5.836, 0.15, 16.084], [-2.808, 2.901, 16.111], [-1.336, 1.158, 17.742], [-4.431, -1.581, 17.656], [-2.001, 5.053, 17.602], [-5.143, 2.361, 17.604], [-6.679, -2.004, 19.181], [-3.591, 0.649, 19.078], [-7.476, 1.916, 19.039], [-4.395, 4.658, 19.008]]}, "structure_relaxed_in_r2scan": {"lattice_angstrom": [[-1.538, 7.991, 0.0], [-6.152, -5.327, 0.0], [2.525, 3.351, 37.147]], "species": ["Pd", "Pd", "Pd", "Pd", "Sb", "Sb", "Sb", "Sb", "Pd", "Pd", "Pd", "Pd", "Si", "Si", "Si", "Si", "Si", "Si", "Si", "C", "C", "C", "C", "C", "C", "C", "Si", "Si", "Si", "Si", "Si", "Si", "Si", "C", "C", "C", "C", "C", "C", "C", "Si", "Si", "Si", "Si", "Si", "Si", "Si", "C", "C", "C", "C", "C", "C", "C", "Si", "Si", "Si", "Si", "Si", "Si", "Si", "C", "C", "C", "C", "C", "C", "C", "Si", "Si", "Si", "Si", "Si", "Si", "Si", "C", "C", "C", "C", "C", "C", "C", "Si", "Si", "Si", "Si", "Si", "Si", "Si", "C", "C", "C", "C", "C", "C", "C", "Si", "Si", "Si", "Si", "Si", "Si", "Si", "C", "C", "C", "C", "C", "C", "C", "Si", "Si", "Si", "Si", "Si", "Si", "Si", "C", "C", "C", "C", "C", "C", "C", "Si", "Si", "Si", "Si", "Si", "Si", "Si", "C", "C", "C", "C", "C", "C", "C", "Si", "Si", "Si", "Si", "Si", "Si", "Si", "Sb", "Pd", "Sb", "Pd", "Pd", "Sb", "Sb", "Pd", "Pd", "Pd", "Pd", "Sb", "Sb", "Sb", "Sb", "Pd", "Pd", "Pd", "Pd", "Sb", "Sb", "Sb", "Sb"], "cartesian_positions_angstrom": [[-1.576, 4.431, -16.765], [-3.717, -2.42, -16.569], [-4.773, 1.674, -16.606], [-0.671, 0.588, -16.568], [-5.403, -0.662, -15.387], [-2.876, 6.286, -15.386], [-2.467, 2.346, -15.387], [-6.099, 3.486, -15.152], [-1.541, 4.435, -13.748], [-1.308, 0.623, -13.686], [-4.504, 1.235, -13.693], [-3.411, -1.836, -13.69], [-0.993, 2.6, -12.352], [-6.364, 0.494, -12.354], [-3.405, 4.889, -12.35], [-3.08, 0.003, -12.314], [-4.764, -2.941, -12.148], [-7.367, 2.662, -12.144], [-4.782, 2.944, -12.14], [-6.16, 0.045, -10.467], [-1.495, 2.647, -10.468], [-3.113, 5.297, -10.465], [-3.078, -0.0, -10.45], [-7.681, 2.678, -10.297], [-4.632, 2.666, -10.293], [-4.609, -2.68, -10.298], [-1.539, 4.439, -9.855], [-1.542, -0.909, -9.815], [-4.632, -0.875, -9.814], [-3.058, 1.784, -9.815], [-6.154, 1.773, -9.695], [-4.613, 4.44, -9.694], [-6.154, -3.55, -9.696], [-1.539, 4.439, -7.928], [-1.549, -0.898, -7.903], [-4.619, -0.875, -7.903], [-3.063, 1.773, -7.903], [-6.155, 1.77, -7.831], [-4.609, 4.441, -7.83], [-6.157, -3.545, -7.832], [-1.551, 6.206, -7.253], [-6.155, -1.761, -7.252], [-3.064, 3.547, -7.252], [-1.543, 0.88, -7.247], [-4.605, 0.889, -7.247], [-3.083, -1.768, -7.246], [-6.153, 3.552, -7.218], [-1.54, 0.882, -5.35], [-3.069, 3.548, -5.353], [-6.154, -1.767, -5.353], [-1.546, 6.21, -5.353], [-3.081, -1.771, -5.35], [-4.609, 0.89, -5.35], [-6.153, 3.551, -5.334], [-6.154, -3.549, -4.727], [-1.539, 4.44, -4.723], [-4.615, -0.884, -4.724], [-6.154, 1.772, -4.727], [-1.541, -0.89, -4.724], [-3.073, 1.774, -4.724], [-4.611, 4.44, -4.727], [-6.152, -3.552, -2.836], [-1.538, 4.44, -2.836], [-4.614, -0.888, -2.836], [-6.152, 1.776, -2.836], [-1.538, -0.888, -2.836], [-3.076, 1.776, -2.836], [-4.614, 4.44, -2.836], [-4.614, -2.664, -2.205], [-6.152, 0.0, -2.205], [-3.076, 0.0, -2.205], [-4.614, 2.664, -2.205], [0.0, 0.0, -2.205], [-1.538, 2.664, -2.205], [-3.076, 5.327, -2.205], [-4.614, -2.664, -0.312], [-6.152, 0.0, -0.312], [-3.076, 0.0, -0.312], [-4.614, 2.664, -0.312], [0.0, 0.0, -0.312], [-1.538, 2.664, -0.312], [-3.076, 5.327, -0.312], [-6.152, -3.552, 0.312], [-1.538, 4.44, 0.312], [-4.614, -0.888, 0.312], [-6.152, 1.776, 0.312], [-1.538, -0.888, 0.312], [-3.076, 1.776, 0.312], [-4.614, 4.44, 0.312], [-6.152, -3.552, 2.199], [-1.538, 4.44, 2.199], [-4.614, -0.888, 2.199], [-6.152, 1.776, 2.199], [-1.538, -0.888, 2.199], [-3.076, 1.776, 2.199], [-4.614, 4.44, 2.199], [-1.538, 0.888, 2.83], [-3.076, 3.552, 2.83], [-6.152, -1.776, 2.83], [-1.538, 6.215, 2.83], [-3.076, -1.776, 2.83], [-4.614, 0.888, 2.83], [-6.152, 3.552, 2.83], [-1.537, 0.889, 4.724], [-3.075, 3.553, 4.721], [-6.15, -1.775, 4.722], [-1.536, 6.216, 4.723], [-3.073, -1.776, 4.722], [-4.613, 0.891, 4.723], [-6.15, 3.554, 4.723], [-6.15, -3.55, 5.351], [-1.538, 4.438, 5.35], [-4.61, -0.886, 5.347], [-6.152, 1.78, 5.351], [-1.536, -0.887, 5.35], [-3.075, 1.78, 5.351], [-4.611, 4.44, 5.354], [-4.607, -0.882, 7.232], [-1.536, -0.886, 7.235], [-3.073, 1.783, 7.238], [-6.146, -3.55, 7.236], [-1.535, 4.435, 7.238], [-6.155, 1.784, 7.24], [-4.609, 4.442, 7.247], [-6.149, 0.003, 7.849], [-3.064, 0.012, 7.872], [-4.613, -2.657, 7.868], [-1.529, 2.653, 7.885], [-3.066, 5.334, 7.876], [-4.612, 2.661, 7.879], [-0.011, 0.008, 7.885], [-6.146, 0.003, 9.741], [-3.056, 0.028, 9.755], [-1.513, 2.64, 9.776], [-0.023, 0.01, 9.78], [-4.602, -2.644, 9.772], [-3.056, 5.327, 9.783], [-4.62, 2.658, 9.794], [-4.589, -0.853, 10.33], [-1.512, 4.414, 10.354], [-6.185, 1.774, 10.353], [-4.607, 4.445, 10.348], [-3.06, 1.792, 10.488], [-6.113, -3.554, 10.493], [-1.558, -0.886, 10.486], [-4.336, -0.214, 12.82], [-3.105, 2.053, 12.892], [-1.145, 3.796, 12.858], [-5.699, -3.586, 12.914], [-1.813, -0.996, 12.91], [-6.884, 1.788, 12.888], [-4.483, 4.484, 12.94], [-2.076, 5.294, 14.803], [-5.215, 2.56, 14.779], [-4.244, -1.853, 14.842], [-1.361, 0.976, 14.904], [-5.26, -3.838, 16.273], [-2.085, -1.128, 16.31], [-5.847, 0.153, 16.073], [-2.825, 2.875, 16.014], [-1.36, 1.156, 17.727], [-4.455, -1.571, 17.674], [-2.003, 4.992, 17.609], [-5.129, 2.368, 17.548], [-6.686, -2.026, 19.178], [-3.625, 0.67, 19.047], [-7.485, 1.894, 18.994], [-4.407, 4.655, 18.994]]}}], "notes_on_the_results": {"notes": ["the search could add or remove atoms at the chemical potentials given, as if from a reservoir, and the interface energy includes what that gained; had the two crystals been their only source, with pure elements left over, the same cells would give 1.92 J/m², or less if those elements reacted in turn"]}, "run_times": ["structure search with the learned potential PET-MAD (168 atoms): 1,302 s on 16 vCPUs (AMD EPYC).", "r²SCAN relaxation in our DFT code (168 atoms): 134 s on 16 vCPUs (AMD EPYC).", "r²SCAN single point in our DFT code (168 atoms): 457 s on 16 vCPUs (AMD EPYC)."]}